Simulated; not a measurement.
{"formula": "Y3Ni2Ge7", "space_group": "Cmmm", "property": "electric field gradients and quadrupole couplings", "method": {"name": "r²SCAN", "program": "our DFT code", "known_error": "In our tests on 74 crystals, 83 quadrupole couplings of various elements lay typically 10% from the measured ones, and within 25% four times in five, though small ones can be far off."}, "notes": ["The gradients are for atoms at rest. Vzz is the tensor's principal value of largest size. A coupling is the size of eQVzz/h, for the isotope's tabulated quadrupole moment Q (Stone, IAEA, INDC(NDS)-0833, 2021). A site's number counts its element's sites in the structure's order.", "The gradient at Ni is less sure than the known error says. In our repeats of gradients over 0.3 × 10²¹ V/m² that passed our other checks, our DFT code's and VASP's sizes differed by over a quarter at 17 of 48 sites of Ni and 12 of 44 of Ir, against 4% of all others."], "caution": "Some of these results are doubtful; see the notes after them.", "structure": {"cell": {"a": 4.171, "b": 25.093, "c": 4.194}, "sites": [["Y", "2a", 0, 0, 0], ["Y", "4j", 0, 0.3158, 0.5], ["Ni", "4i", 0, 0.1297, 0], ["Ge", "2c", 0.5, 0, 0.5], ["Ge", "4i", 0, 0.2215, 0], ["Ge", "4i", 0, 0.4114, 0], ["Ge", "4j", 0, 0.0884, 0.5]], "relaxed_in": "r²SCAN", "starting_structure": "a calculated one from the Alexandria database"}, "values": {"sites": {"Y1": {"Vzz_1e21_V_per_m2": null}, "Y2": {"Vzz_1e21_V_per_m2": 0.73, "asymmetry": 0.9}, "Ni": {"Vzz_1e21_V_per_m2": -0.55, "asymmetry": 0.14, "isotope": "61Ni", "quadrupole_coupling_size_MHz": 2.14, "highest_NQR_line_MHz": 1.07}, "Ge1": {"Vzz_1e21_V_per_m2": 13.5, "asymmetry": 0.09, "Vzz_axis": "along b", "isotope": "73Ge", "quadrupole_coupling_size_MHz": 63.8, "highest_NQR_line_MHz": 10.6}, "Ge2": {"Vzz_1e21_V_per_m2": 8.87, "asymmetry": 0.09, "Vzz_axis": "along a", "isotope": "73Ge", "quadrupole_coupling_size_MHz": 42.0, "highest_NQR_line_MHz": 7.0}, "Ge3": {"Vzz_1e21_V_per_m2": 13.7, "asymmetry": 0.03, "Vzz_axis": "along c", "isotope": "73Ge", "quadrupole_coupling_size_MHz": 65.1, "highest_NQR_line_MHz": 10.8}, "Ge4": {"Vzz_1e21_V_per_m2": 12.6, "asymmetry": 0.14, "Vzz_axis": "along a", "isotope": "73Ge", "quadrupole_coupling_size_MHz": 59.7, "highest_NQR_line_MHz": 9.93}}}, "ground_state": {"method": "r²SCAN", "program": "our DFT code", "energy_above_hull_meV_per_atom": 42, "magnetic_order": "none"}, "notes_on_the_results": {"notes": ["In 10²¹ V/m², Vzz comes out as −0.09 (asymmetry 0.69) at Y1. That isn't given as a value, since it changes much with the k-points.", "By Löwdin's projections, Ge1's p orbital along the axis of Vzz holds 0.71 electrons, and the two across it 0.93 each on average; Ge3's p orbital along the axis of Vzz holds 0.80 electrons, and the two across it 1.01 each on average; Ge4's p orbital along the axis of Vzz holds 0.81 electrons, and the two across it 1.01 each on average. These counts move charge from anions to cations, so they compare only between sites with like neighbours, and to about 0.03 electron. In our tests such counts followed large changes of a gradient, but not always those of about 10%.", "At Y2 and Ni, a coarser mesh of k-points may change the gradient by up to a quarter, or by 0.04 × 10²¹ V/m² where it is small.", "Where the asymmetry is near 1, Vzz's sign and axis say little."]}, "run_times": {"this_property": ["Our DFT code, r²SCAN single point with electric field gradients, 2 runs (12 atoms): 14 s (480 k-points) and 20 s (880 k-points) on 16 vCPUs (AMD EPYC).", "Our DFT code, r²SCAN single point (12 atoms, 480 k-points): 20 s on 16 vCPUs (AMD EPYC).", "Together these used 14 vCPU-minutes."]}}